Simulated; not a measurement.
{"formula": "Ga2Te3", "space_group": "Cc", "property": "point defect", "of": {"defect": "Ga on Te's site", "site": ["Te", "4a", 0.1275, 0.4176, 0.3581]}, "method": {"name": "r²SCAN+rVV10 supercell at one k-point, searched from several starting structures in PBEsol, corrected for its size, and set against HSE06's band edges", "program": "VASP 6.6.1, with our DFT code for the band edges and the permittivity, and pydefect 0.10.1 for the correction", "known_error": "This sort of defect wasn't checked systematically, but donors' levels deeper than 0.1 eV were 0.4 eV from measured ones on average, and anion vacancies' 0.6 eV; formation energies were 0.5 eV off for Schottky and Frenkel pairs, nearly all in halides, and a like calculation of neutral oxygen vacancies was 0.8 eV off."}, "notes": ["Charges from +1 to −3 were calculated, in a supercell of 50 atoms whose images lie 11.7 Å apart. There, at one mean-value k-point, away from Γ, VASP relaxed 17 defect structures with PBEsol, and then, with r²SCAN+rVV10, the best at each charge that the defect held. A relaxation stops, often at its first step in the second functional, once it is predicted to gain under 4 meV more in the first or 8 meV in the second, and that gain is counted. One that runs out of steps may have up to 50 meV left. The size correction (after Kumagai and Oba) uses a static permittivity of 12.0 to 15.3 by axis. Of three sites it is on the one that is lowest at a charge of −3, by 0.02 and 0.15 eV in PBEsol. Its other charges were started only there, and on another site its levels may differ.", "The remaining notes are on the crystal's structure and ground state.", "Without spin–orbit coupling, a narrow gap in r²SCAN+rVV10 of a compound of Sb, Te, Hg or Tl can be too wide as well as too narrow.", "With spin–orbit coupling a gap in r²SCAN+rVV10 is usually too narrow, so it needn't be nearer the real one than the gap without."], "caution": "Some of these results are doubtful; see the notes after them.", "values": {"host_band_gap_eV": 1.35, "stable_charges": [1, -1, -3], "further_charges_may_be_stable": true, "transition_levels": [{"charges": "+1/-1", "above_valence_band_eV": 0.58, "below_conduction_band_eV": 0.77}, {"charges": "-1/-3", "above_valence_band_eV": 1.34, "below_conduction_band_eV": 0.01}], "formation_energy_with_fermi_level_at_valence_band_top_eV": {"+1": 1.68, "0": 2.32, "-1": 2.85, "-2": 4.44, "-3": 5.52}, "formation_energy_with_fermi_level_in_mid_gap_eV": 2.18, "growth_for_these_energies": {"favours_the_defect": "most", "chemical_potentials_from_elements_at_0_K_eV": {"Ga": -0.67, "Te": -0.19}, "in_equilibrium_with": ["solid Ga₇Te₁₀ from the Materials Project"]}, "opposite_growth": {"chemical_potentials_from_elements_at_0_K_eV": {"Ga": -0.88, "Te": -0.05}, "in_equilibrium_with": ["solid Ga₂Te₅ from the Materials Project"], "adds_to_formation_energy_eV": 0.35}, "capture_of_a_carrier": {"charge_before": 1, "captures": "electron", "zero_phonon_line_eV": 0.71, "relaxation_energy_eV": 0.35, "mean_phonon_energy_meV": 12, "huang_rhys_factor": 29.0, "classical_barrier_to_nonradiative_capture_eV": 0.09, "emission_peak_if_radiative_eV": 0.36, "emission_width_at_300_K_eV": 0.32}}, "structure": {"cell": {"a": 7.231, "b": 12.634, "c": 7.21, "beta": 108.83}, "sites": [["Ga", "4a", 0, 0.0866, 0], ["Ga", "4a", 0.0283, 0.2497, 0.5032], ["Te", "4a", 0.1275, 0.4176, 0.3581], ["Te", "4a", 0.1384, 0.2637, 0.8915], ["Te", "4a", 0.1697, 0.0772, 0.3873]], "relaxed_in": "r²SCAN+rVV10", "starting_structure": "a calculated one from the Materials Project"}, "ground_state": {"method": "r²SCAN+rVV10", "program": "our DFT code", "energy_above_hull_meV_per_atom": 0, "magnetic_order": "none"}, "notes_on_the_results": {"notes": ["Aligned by the mean electrostatic potential, HSE06's valence-band top lies 0.21 eV below r²SCAN+rVV10's, and its conduction-band bottom 0.21 eV above r²SCAN+rVV10's, whose gap is 0.93 eV with the supercell's settings. These values leave out spin–orbit coupling, which narrows the ground state's gap by 0.16 eV. Unless it is said below, a deep level stays put while those edges move, so its depth changes by that edge's shift.", "The level (+1/−1) takes more than one electron at once, but there the charge 0 lies 0.05 eV higher, so near that a negative U isn't shown. The level (−1/−3) takes more than one electron at once (negative U), and there the charge −2 lies 0.25 eV higher.", "At a charge of −3, it has 2 Ga at 2.54 to 2.61 Å and 1 Te at 2.84 Å, where Te had 2 Ga at 2.56 Å, and lies 0.7 Å off the site, and one Te atom has moved 0.7 Å towards the defect's site. At a charge of −1, it has 2 Ga at 2.68 to 2.76 Å and 3 Te at 3.08 to 3.19 Å, where Te had 2 Ga at 2.56 Å, and lies 1.2 Å off the site. At a charge of +1, it has 3 Te at 2.89 to 3.02 Å and 2 Ga at 3.12 to 3.40 Å, where Te had 2 Ga at 2.56 Å, and lies 1.6 Å off the site, and 2 Ga atoms have moved 0.6 to 0.7 Å towards the defect's site.", "At a charge of +1 the defect can capture an electron from the conduction-band bottom, which frees 0.71 eV. The atoms then move, by 7.4 amu^½ Å in mass-weighted distance, and give 0.35 eV to phonons, so the emission peaks at 0.36 eV. Of that relaxation, 0.03 eV is the correction for the cell's size, mostly for the ions' polarisation beyond it. The motion and its forces are only those within the cell. By the forces that set off that motion, the phonons' mean energy is 12 meV, and so the Huang–Rhys factor is 29. That makes the band 0.15 eV wide at half its height in the cold, and 0.32 eV at 300 K. The two states' parabolas cross 0.09 eV up, which is the classical barrier to capture without light. Any error in HSE06's gap passes into these energies. This capture is at the level (+1/0), 0.64 eV above the valence-band top and 0.71 eV below the conduction-band bottom. That isn't among the levels above, since the state at a charge of 0 misses being stable by 0.05 eV where it comes nearest. In that state, with one unpaired electron and 62% of the atoms' spin on two Ga and two Te, it has 2 Ga at 2.87 to 3.08 Å and 3 Te at 2.98 to 3.04 Å, where Te had 2 Ga at 2.56 Å, and lies 1.5 Å off the site. Stiff modes rule the phonons' mean energy, so the Huang–Rhys factor is a lower bound. In our tests in GaN, this method's emission peaks were 0.15 to 0.9 eV too low.", "That near the conduction-band bottom, and at so high a charge, (−1/−3) may not lie in the gap at all, given the error of the correction for the cell's size.", "A separate search, for the crystal's doping limits, found this defect lower, with a formation energy at the valence-band top of 2.23 eV at a charge of −1, 4.02 eV at −2 and 5.18 eV at −3, though perhaps on another site. So a stable charge or a level may be missing or wrong here.", "The level (−1/−3) lies inside r²SCAN's own conduction band, and would leave the gap if it moved with that edge to HSE06's. Only the nearest neighbours are listed, so longer bonds may be left out."]}, "run_times": {"this_property": ["Our DFT code, r²SCAN single point, 2 runs (10 atoms): 14 s (36 k-points) and 27 s (5×5×5 k-mesh) on 4 vCPUs (AMD EPYC).", "Our DFT code, r²SCAN single point with band energies (10 atoms, 36 k-points, bands at 79 k-points): 18 s on 16 vCPUs (AMD EPYC).", "Our DFT code, r²SCAN single point with band energies, 3 runs (10 atoms): from 18 s (4×4×4 k-mesh, bands at 4 k-points) to 26 s (36 k-points, bands at 46 k-points) on 4 vCPUs (AMD EPYC), summing to 68 s.", "Our DFT code, HSE06 single point with band energies (10 atoms, 60 k-points, bands at 5 k-points): 5.0 min on 16 vCPUs (AMD EPYC).", "Our DFT code, r²SCAN DFPT Γ-point phonons, permittivity and Born charges with their ground state (10 atoms, 80 k-points, 6×6×6 k-mesh for the density and further k-points of its own for the field's response): 3.9 min on 16 vCPUs (AMD EPYC).", "pydefect, finite-size charge corrections, 19 runs: 2 to 3 s each on 4 vCPUs, summing to 49 s.", "Its runs, timed or not, include those on the perfect crystal, and any on an element, but not those behind its hull of competing phases."]}}